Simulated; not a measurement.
{"formula": "Ga2S3", "space_group": "Cc", "property": "the optical frequencies, with the atoms that move in each", "method": {"name": "lattice dynamics at Γ, starting from the crystal as relaxed in AM05", "program": "VASP 6.6.1", "run_in": "AM05", "as_run": ["VASP calculated the vibrations at Γ from displacements in AM05, for the relaxed crystal."], "in_general": "The harmonic frequencies at the zone centre of the primitive cell are calculated in the ground state's own method and magnetic order, for a metal or an insulator. They leave out the longitudinal shift, anharmonicity and the rest of the zone, so they can't show that a crystal is stable. Against 15 or more crystals' measurements, r²SCAN's and HSE06's highest frequency was typically 2 or 3% off, more if soft. Our DFT code gives the force constants, or VASP the forces on displaced atoms, from which our own scripts take them. The scripts impose the crystal's symmetry and the acoustic sum rule, and find the modes."}, "notes": ["VASP calculated the vibrations at Γ from displacements in AM05, for the relaxed crystal."], "values": {"lowest_optical_vibration_at_Γ_in_cm⁻¹": 70, "highest_vibration_at_Γ_without_the_longitudinal_shift_in_cm⁻¹": 395}, "structure": {"cell": {"a": 11.292, "b": 6.466, "c": 7.042, "beta": 121.18}, "sites": [["Ga", "4a", 0, 0.0644, 0], ["Ga", "4a", 0.1594, 0.4033, 0.489], ["S", "4a", 0.0302, 0.4117, 0.105], ["S", "4a", 0.2019, 0.0917, 0.6375], ["S", "4a", 0.3627, 0.4116, 0.1157]], "relaxed_in": "AM05", "starting_structure": "a measured one from the Crystallography Open Database"}, "notes_on_the_results": {"notes": ["Optical vibrations at Γ in cm⁻¹, each with the element that has the largest share of its kinetic energy: 70 (50% Ga), 78 (62% Ga), 82 (63% S), 94 (61% Ga), 106 (55% S), 110 (77% Ga), 135 (54% Ga), 138 (51% Ga), 139 (67% Ga), 151 (61% Ga), 164 (51% Ga), 218 (86% S), 256 (59% Ga), 270 (51% S), 277 (54% S), 298 (72% S), 313 (79% S), 317 (85% S), 319 (79% S), 322 (81% S), 334 (96% S), 338 (94% S), 339 (87% S), 375 (63% S), 375 (68% S), 394 (78% S), 395 (78% S). In a polar crystal these are the transverse frequencies.", "Each element's frequency in cm⁻¹, if one of its atoms moved in every primitive cell, all in step, with the other atoms held, as a root mean square over sites and directions: Ga 204 and S 274. The root mean square of all the frequencies at Γ, with the three acoustic ones as zero, is 248 cm⁻¹."]}, "run_times": {"this_calculation": ["VASP, AM05 forces in one displaced cell for Γ phonons, 30 runs (10 atoms, 72 k-points): 57 s to 2.3 min each on 16 vCPUs, summing to 39 min."]}}